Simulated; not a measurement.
{"formula": "CaLa2Se4", "space_group": "I-42d", "property": "band gap", "method": {"name": "HSE06, without phonons or spin–orbit coupling, but for the values that name the coupling", "program": "dft", "known_error": "In our tests on 150 semiconductors to which it gave 1 to 4 eV, HSE06 missed the measured gap by 0.3 eV on average, and was up to about 1 eV too narrow in ionic ones."}, "notes": ["The change that spin–orbit coupling makes to the gap is from HSE06 made self-consistent with it.", "In our tests on 16 gaps under 4 eV, HSE06 with the coupling was 0.2 eV narrower than measured on average, and it can be 1 eV narrower in an ionic crystal.", "Coordinates of k are in the reciprocal axes of the conventional cell."], "structure": {"cell": {"a": 8.986, "c": 9.066}, "sites": [["Ca", "4a", 0, 0, 0], ["La", "8d", 0.3713, 0.25, 0.125], ["Se", "16e", 0.073, 0.18, 0.3025]], "relaxed_in": "r²SCAN+rVV10", "starting_structure": "a calculated one, made by putting other elements into a structure from the Materials Project or the Crystallography Open Database and relaxing it with the learned potential PET-OMat"}, "values": {"band_gap_eV": 2.57, "gap_type": "indirect, but nearly direct", "valence_top_at": "zone-boundary point k = (0, 0, 1)", "conduction_bottom_at": "Γ", "least_direct_gap_eV": 2.6, "least_direct_gap_at": "Γ", "band_gap_with_spin_orbit_eV": 2.43, "gap_type_with_spin_orbit": "direct", "valence_top_with_spin_orbit_at": "Γ", "least_direct_gap_with_spin_orbit_eV": 2.43}, "ground_state": {"method": "r²SCAN+rVV10", "program": "dft", "energy_above_hull_meV_per_atom": 6, "band_gap_eV": 2.15, "magnetic_order": "none"}, "run_times": {"this_property": ["HSE06 single point with band energies, 2 runs (14 atoms): 35 s (16 k-points, bands at 1 k-point) and 53 s (3×3×3 k-mesh, bands at 3 k-points) on 16 vCPUs (AMD EPYC).", "r²SCAN+SOC single point with band energies (14 atoms, 3×3×3 k-mesh, with a search for the band edges over many further k-points): 22 s on 16 vCPUs (AMD EPYC).", "HSE06+SOC single point (14 atoms, 16 k-points): 2.6 min on 16 vCPUs (AMD EPYC).", "r²SCAN single point, 2 runs (14 atoms): 13 s (3×3×3 k-mesh) and 46 s (5×5×5 k-mesh) on 4 vCPUs (AMD EPYC).", "r²SCAN single point with band energies, 2 runs (14 atoms, 3×3×3 k-mesh): 19 s (bands at 6 k-points) and 73 s (bands at 38 k-points) on 4 vCPUs (AMD EPYC).", "Together these used 81 vCPU-minutes."]}}